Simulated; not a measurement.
{"formula": "HfTiMoO6", "space_group": "P4_2nm", "property": "electric field gradients and quadrupole couplings", "method": {"name": "r²SCAN+U (U = 1.4 eV on Ti and 2.7 eV on Mo)", "program": "dft", "known_error": "In our tests on 74 crystals, none a known magnet or with a U, 83 quadrupole couplings lay typically 10% from the measured ones, but small ones can be far off, and in four salts with nearly degenerate d orbitals Fe's Mössbauer splittings were mostly 1.6 to 3 times too large."}, "notes": ["The gradients are for atoms at rest. Vzz is the tensor's principal value of largest size. A coupling is the size of eQVzz/h, for the isotope's tabulated quadrupole moment Q (Stone, IAEA, INDC(NDS)-0833, 2021). A site's number counts its element's sites in the structure's order.", "Spin–orbit coupling is left out, which can move the gradients at and beside Hf. In our tests it moved some heavy elements' by next to nothing, and Bi's in Bi₂Se₃ by over half.", "The gradients are those of the magnetic state, whose order, uneven filling of the orbitals or slight distortion can give a site a gradient or an asymmetry that the structure's symmetry forbids. Where it makes a site's atoms differ, the largest is given. An NQR line leaves out the hyperfine field of that order, which would split it.", "The remaining notes are on the crystal's structure and ground state.", "The gap in r²SCAN+U may be too narrow, but a U on Mo or W can also open a gap in a crystal that is really a metal.", "r²SCAN+U can choose the wrong magnetic order, or give one to a crystal that really has none."], "caution": "Some of these results are doubtful; see the notes after them.", "values": {"sites": {"Hf": {"Vzz_1e21_V_per_m2": 16.1, "asymmetry": 0.05, "isotope": "177Hf", "quadrupole_coupling_size_MHz": 1312, "highest_NQR_line_MHz": 281}, "Ti": {"Vzz_1e21_V_per_m2": 2.49, "asymmetry": 0.36, "Vzz_axis": "at right angles to c", "isotope": "49Ti", "quadrupole_coupling_size_MHz": 14.9, "highest_NQR_line_MHz": 3.15}, "Mo": {"Vzz_1e21_V_per_m2": -16.7, "asymmetry": 0.59, "isotope": "95Mo", "quadrupole_coupling_size_MHz": 8.86, "highest_NQR_line_MHz": 2.51}, "O1": {"Vzz_1e21_V_per_m2": 2.97, "asymmetry": 0.95, "isotope": "17O", "quadrupole_coupling_size_MHz": 1.84, "highest_NQR_line_MHz": 0.49}, "O2": {"Vzz_1e21_V_per_m2": 3.43, "asymmetry": 0.09, "isotope": "17O", "quadrupole_coupling_size_MHz": 2.12, "highest_NQR_line_MHz": 0.635}, "O3": {"Vzz_1e21_V_per_m2": 4.17, "asymmetry": 0.64, "isotope": "17O", "quadrupole_coupling_size_MHz": 2.58, "highest_NQR_line_MHz": 0.725}}}, "structure": {"cell": {"a": 4.709, "c": 9.355}, "sites": [["Hf", "2a", 0, 0, 0], ["Ti", "2a", 0, 0, 0.3373], ["Mo", "2a", 0, 0, 0.6691], ["O", "4c", 0.1905, 0.1905, 0.4957], ["O", "4c", 0.1978, 0.1978, 0.1741], ["O", "4c", 0.2056, 0.2056, 0.8325]], "relaxed_in": "r²SCAN+U (U = 1.4 eV on Ti and 2.7 eV on Mo)", "starting_structure": "a calculated one from the Alexandria database"}, "ground_state": {"method": "r²SCAN+U", "program": "dft", "energy_above_hull_meV_per_atom": 57, "magnetic_order": "antiferromagnetic"}, "notes_on_the_results": {"notes": ["Where the asymmetry is near 1, Vzz's sign and axis say little.", "The remaining notes are on the crystal's structure and ground state.", "The electrons with a U may settle in several states, and this is the lowest that a search found in this cell."]}, "run_times": {"this_property": ["r²SCAN+U single point with electric field gradients (36 atoms, 96 k-points, spin-polarised): 3.0 min on 16 vCPUs (AMD EPYC)."]}}